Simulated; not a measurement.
{"formula": "Sc2Te", "space_group": "Immm", "property": "orbital make-up of the electronic states", "method": {"name": "r²SCAN, with Löwdin's projections of the states", "program": "our DFT code", "known_error": "In our tests on 61 crystals, our DFT code and VASP agreed within 0.05 eV on a centre and 1 point on a share nine times in ten, but another choice of orbitals often changes a share by 10 to 60% of itself, and typically moves a centre by 0.1 eV, or by 0.3 for an early metal's d and 0.7 for a metal's p."}, "notes": ["Our DFT code projects the states on free atoms' orbitals, made orthogonal by Löwdin's method, and our own script averages over energy, so counts and shares are approximate.", "A shell's centre is the mean energy of the middle 80% of its filled states, over all its element's atoms, and its marks are the means around their 10% and 90% points. Its count includes its share of the bonds, so a formally empty shell has one too.", "Energies are from the Fermi level, and states are counted down to −17 eV. A shell may have gaps between its marks, so its centre is a mean and needn't be a level. Weight in a distant band can pull a mark far out, and the centre too.", "Densities of states are of both spins, and are converged to about 5%, except beside narrow peaks and in dips. Those at the Fermi level are averaged over about 0.1 eV, so beside a steep edge they take in its tail.", "The rest of the states lies in shells that aren't named, such as most elements' outer s, or in no orbital, as between the atoms. Most metals' empty p shells aren't projected on, so their neighbours' counts and shares take in part of that weight.", "The d shell of Sc is wide enough to take in part of the neighbours' states, so its weight in the filled states and at the Fermi level can be too high.", "These states are calculated without spin–orbit coupling, which would split Te 5p.", "The remaining notes are on the crystal's structure and ground state.", "r²SCAN can give a metal moments that are too large, or that the real one lacks, and can choose the wrong order."], "caution": "The crystal's structure or ground state is in some doubt; see the notes after the results.", "values": {"filled_shells": {"Sc 3d": {"electrons_per_atom": 2.0, "centre_eV": -1.4, "lower_mark_eV": -5.3, "upper_mark_eV": -0.2}, "Te 5s": {"electrons_per_atom": 1.7, "centre_eV": -12.63, "lower_mark_eV": -13.2, "upper_mark_eV": -11.0}, "Te 5p": {"electrons_per_atom": 4.6, "centre_eV": -4.39, "lower_mark_eV": -5.8, "upper_mark_eV": -2.6}}, "states_at_the_fermi_level_per_eV_per_atom": 0.56, "mean_states_per_eV_per_atom_in_ranges_from_the_fermi_level": {"−1.5 to 0 eV": 0.77, "−0.3 to 0 eV": 0.85, "0 to 0.3 eV": 0.46, "0 to 1.5 eV": 0.94}, "shares_at_the_fermi_level_percent": {"Sc 3d": 85, "Te 5p": 4, "Te 5s": 1, "the rest": 11}, "states_at_the_fermi_level_per_eV_per_atom_of_its_element": {"Sc 3d": 0.72, "Te 5s": 0.01, "Te 5p": 0.059}}, "structure": {"cell": {"a": 3.748, "b": 5.947, "c": 13.01}, "sites": [["Sc", "4g", 0, 0.2584, 0], ["Sc", "4i", 0, 0, 0.3203], ["Te", "4j", 0.5, 0, 0.1439]], "relaxed_in": "r²SCAN", "starting_structure": "a calculated one from the Alexandria database"}, "ground_state": {"method": "r²SCAN", "program": "our DFT code", "energy_above_hull_meV_per_atom": 54, "magnetic_order": "antiferromagnetic"}, "notes_on_the_results": {"notes": ["Within 1.5 eV of the Fermi level the density of states, per eV and atom and averaged over about 0.1 eV, is highest (1.72) at +1.45 eV. Within 1.5 eV of the Fermi level it is lowest (0.26) at −1.15 eV.", "The remaining notes are on the crystal's structure and ground state.", "The crystal's relaxation began in space group C2/m with 6 atoms in the primitive cell, and ended within 0.03 Å of the higher symmetry of space group Immm.", "The crystal lies 54 meV per atom above another structure of this formula, one from the Materials Project in space group Pnma."]}, "run_times": {"this_property": ["Our DFT code, r²SCAN single point with density of states (12 atoms, 10×10×10 k-mesh, 18×18×18 k-mesh for the density of states, spin-polarised): 5.0 min on 16 vCPUs (AMD EPYC)."]}}